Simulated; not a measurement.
{"formula": "La2NiGa3", "space_group": "Fmmm", "property": "relaxed structure and formation energy", "method": {"name": "r²SCAN", "program": "dft", "known_error": "On alloys and other crystals with few anions or none in our tests, it missed measured formation enthalpies by 0.05 eV per atom and volumes by 1.5% on average. Its competing phases and elements may have used any of our builds. Put on one zero, their energies agreed within 0.13 meV per atom in nine of ten, but about one magnetic run in fifty ended in another state."}, "notes": ["A learned potential took the relaxation's first steps, and DFT finished it. No distortion of lower symmetry was looked for, except any that an order of spins or orbitals brings, so the crystal may be unstable against one.", "The hull is built from a list of measured and predicted phases of these elements, in the same method. Most of those were relaxed by a learned potential and then loosely by DFT, which in a few left the potential's cell as it was.", "In our tests the cohesive energies of 22 transition metals missed by 0.4 eV per atom on average, and a compound carries its elements' errors in proportion.", "The states at the Fermi level are averaged over about 0.1 eV.", "A label such as La1 counts that element's sites, in the structure's order.", "The formation energy is relative to double hcp La, ferromagnetic fcc Ni and α-Ga."], "values": {"formation_energy_eV_per_atom": -0.641, "energy_above_hull_meV_per_atom": 76, "cohesive_energy_eV_per_atom": 4.15, "band_gap_eV": 0.0, "states_at_fermi_level_per_eV_per_atom": 0.97, "unenhanced_sommerfeld_coefficient_mJ_per_K2_per_mol_of_atoms": 2.28, "density_g_per_cm3": 6.6, "volume_Å3_per_atom": 22.89, "magnetic_order": "none", "dimensions_of_bonding": 3, "is_polar": false, "nearest_neighbours_Å": {"Ni–Ga": 2.41, "La–Ni": 3.19, "La–Ga": 3.22}, "neighbours": {"La1": "8 Ga (4 at 3.25 and 4 at 3.27 Å) and 4 Ni at 3.30 Å", "La2": "2 Ni at 3.19 Å and 10 Ga (4 at 3.22, 4 at 3.39 and 2 at 3.40 Å)", "Ni": "3 Ga (1 at 2.41 and 2 at 2.43 Å) and 6 La (2 at 3.19 and 4 at 3.30 Å)", "Ga1": "1 Ni at 2.41 Å, 2 Ga at 2.51 Å and 6 La (4 at 3.27 and 2 at 3.40 Å)", "Ga2": "1 Ni at 2.43 Å, 2 Ga at 2.51 and 2.53 Å and 6 La (2 at 3.22, 2 at 3.25 and 2 at 3.39 Å)"}, "lowest_mixture_of_other_formulas": [{"formula": "LaGa2", "space_group": "P6/mmm", "share_of_atoms": 0.5, "formation_energy_eV_per_atom": -0.819, "structure_is_from": "the Materials Project"}, {"formula": "LaNiGa", "space_group": "P2_1/c", "share_of_atoms": 0.5, "formation_energy_eV_per_atom": -0.615, "structure_is_from": "the Materials Project"}], "energy_above_that_mixture_meV_per_atom": 76}, "structure": {"cell": {"a": 8.665, "b": 8.599, "c": 14.747}, "sites": [["La", "8f", 0.25, 0.25, 0.25], ["La", "8g", 0.2379, 0, 0], ["Ni", "8i", 0, 0, 0.1652], ["Ga", "8i", 0, 0, 0.3289], ["Ga", "16m", 0, 0.2471, 0.0857]], "relaxed_in": "r²SCAN", "before_relaxation": {"source": "a calculated one from the Alexandria database", "space_group": "Fmmm", "cell": {"a": 8.023, "b": 8.886, "c": 15.335}, "sites": [["La", "8f", 0.25, 0.25, 0.25], ["La", "8g", 0.2356, 0, 0], ["Ni", "8i", 0, 0, 0.1657], ["Ga", "8i", 0, 0, 0.3297], ["Ga", "16m", 0, 0.2479, 0.0857]]}}, "notes_on_the_results": {"notes": ["Another structure of this formula, one built by analogy with a form of Ho₂NiGa₃, in space group Cm, lies 10 meV per atom above the crystal.", "No lower state came from starting with parallel or opposed spins."]}, "run_times": {"relaxation_and_ground_state": ["The learned potential PET-OMat, first guess at the structure, which DFT may not use (12 atoms): 8 s on 4 vCPUs (AMD EPYC).", "r²SCAN single point, 9 runs (12 atoms): from 23 s (128 k-points, light settings) to 77 s (128 k-points, spin-polarised, light settings) on 4 vCPUs (Intel Xeon), summing to 6.3 min.", "r²SCAN single point, 7 runs: from 19 s (24 atoms, 64 k-points, spin-polarised, light settings) to 55 s (12 atoms, 128 k-points, spin-polarised, light settings) on 16 vCPUs (Intel Xeon), summing to 3.8 min.", "r²SCAN relaxation (12 atoms, 147 k-points, 8 steps): 37 s on 16 vCPUs (Intel Xeon).", "r²SCAN single point with band energies (12 atoms, 192 k-points, bands at 160 k-points): 30 s on 16 vCPUs (Intel Xeon).", "Together these used 1.7 vCPU-hours."]}}